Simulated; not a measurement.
{"formula": "Hf3Co2Ni", "space_group": "Cmmm", "property": "orbital make-up of the electronic states", "method": {"name": "r²SCAN, with Löwdin's projections of the states", "program": "our DFT code", "known_error": "In our tests on 61 crystals, our DFT code and VASP agreed within 0.05 eV on a centre and 1 point on a share nine times in ten, but another choice of orbitals often changes a share by 10 to 60% of itself, and typically moves a centre by 0.1 eV, or by 0.3 for an early metal's d and 0.7 for a metal's p."}, "notes": ["Our DFT code projects the states on free atoms' orbitals, made orthogonal by Löwdin's method, and our own script averages over energy, so counts and shares are approximate.", "A shell's centre is the mean energy of the middle 80% of its filled states, over all its element's atoms, and its marks are the means around their 10% and 90% points. Its count includes its share of the bonds, so a formally empty shell has one too.", "Energies are from the Fermi level, and states are counted down to −12 eV, or −17 for Hf 5d. A shell may have gaps between its marks, so its centre is a mean and needn't be a level. Weight in a distant band can pull a mark far out, and the centre too.", "Densities of states are of both spins, and are converged to about 5%, except beside narrow peaks and in dips. Those at the Fermi level are averaged over about 0.1 eV, so beside a steep edge they take in its tail.", "The rest of the states lies in shells that aren't named, such as most elements' outer s, or in no orbital, as between the atoms. Most metals' empty p shells aren't projected on, so their neighbours' counts and shares take in part of that weight.", "These states are calculated without spin–orbit coupling, which would split Hf 5d.", "The remaining notes are on the crystal's structure and ground state.", "r²SCAN puts the magnetic metals Cr, Fe and Co too low in energy beside many of their compounds, so one that has been made can seem unstable, most of all where that element is among its competing phases.", "r²SCAN can give a metal moments that are too large, or that the real one lacks, and can choose the wrong order."], "caution": "The crystal's structure or ground state is in some doubt; see the notes after the results.", "structure": {"cell": {"a": 4.482, "b": 13.458, "c": 3.159}, "sites": [["Hf", "2a", 0, 0, 0], ["Hf", "4i", 0, 0.3331, 0], ["Co", "4j", 0, 0.1668, 0.5], ["Ni", "2c", 0.5, 0, 0.5]], "relaxed_in": "r²SCAN", "starting_structure": "a calculated one from the Alexandria database"}, "values": {"filled_shells": {"Hf 5d": {"electrons_per_atom": 3.2, "centre_eV": -2.68, "lower_mark_eV": -4.6, "upper_mark_eV": -0.6}, "Co 3d": {"electrons_per_atom": 7.8, "centre_eV": -2.56, "lower_mark_eV": -4.0, "upper_mark_eV": -1.4}, "Ni 3d": {"electrons_per_atom": 8.8, "centre_eV": -2.5, "lower_mark_eV": -3.6, "upper_mark_eV": -1.3}}, "states_at_the_fermi_level_per_eV_per_atom": 0.61, "mean_states_per_eV_per_atom_in_ranges_from_the_fermi_level": {"−1.5 to 0 eV": 0.62, "−0.3 to 0 eV": 0.62, "0 to 0.3 eV": 0.77, "0 to 1.5 eV": 0.84}, "shares_at_the_fermi_level_percent": {"Hf 5d": 53, "Ni 3d": 17, "Co 3d": 13, "the rest": 17}, "states_at_the_fermi_level_per_eV_per_atom_of_its_element": {"Hf 5d": 0.65, "Co 3d": 0.24, "Ni 3d": 0.63}}, "ground_state": {"method": "r²SCAN", "program": "our DFT code", "energy_above_hull_meV_per_atom": 61, "magnetic_order": "ferrimagnetic", "kind_of_order_is_decided_in_this_method": false}, "notes_on_the_results": {"notes": ["Within 1.5 eV of the Fermi level the density of states, per eV and atom and averaged over about 0.1 eV, is highest (1.46) at the lower end of that range. Within 1.5 eV of the Fermi level it is lowest (0.38) at +0.90 eV.", "The remaining notes are on the crystal's structure and ground state.", "The magnetic order is undecided, since the lowest states are too close to rank with confidence.", "In its magnetic order, a distortion shifts atoms by up to 0.02 Å, which is averaged out in the structure that is given."]}, "run_times": {"this_property": ["Our DFT code, r²SCAN single point with density of states (12 atoms, 264 k-points, 1,575-point k-mesh for the density of states, spin-polarised): 2.6 min on 16 vCPUs (Intel Xeon)."]}}